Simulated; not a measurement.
{"formula": "CoSi", "space_group": "P2_13", "property": "lattice thermal conductivity", "of": {"temperature_K": 600}, "method": {"name": "the phonons' Boltzmann equation with three-phonon, four-phonon and isotope scattering but none by electrons, and wave-like tunnelling between branches, on forces from r²SCAN", "program": "The DFT code, phono3py 4.13 and FourPhonon 1.3, with our own scripts for the force constants", "known_error": "In our test on six metals, against the lattice's part in published calculations that have the electrons' scattering, three came within 15% and three were about 2 to 4 times too high, and four carbides and nitrides that we checked for their high values were 4 to 9 times too high."}, "notes": ["The conductivity is a mean over directions, for the perfect lattice as it is at 0 K, whether or not that survives to this temperature.", "The force constants were fitted to the forces in 108 randomly displaced supercells, without the long-range forces of Born charges, which need a gap.", "In r²SCAN the crystal has no gap, or one of under 0.1 eV. Heat that electrons carry, which is most of a good metal's, is left out, and so is their scattering of phonons. In our test, InAs, InSb and black phosphorus, whose calculated gaps are under 0.1 eV, came within 13% of their measured conductivities. Cu, TiC and θ-TaN came within 15% of the lattice's part in published calculations that have that scattering, but W was 4 times as high. Al was about 2 to 3.5 times as high as published even without it.", "The strongest bonds set the cubic forces' share, which says little of a loosely held atom.", "The carriers' medians are weighted by the heat that each mode carries, and that of the free path needn't be the product of the other two. These medians follow whichever modes still carry the heat, so more scattering can raise them.", "Branches are counted from the lowest at each wavevector.", "The phonons' mesh has 1,331 wavevectors, and a listed mode's share of the heat is that of all its equivalent wavevectors together. The modes nearest Γ also stand for the longer waves that the mesh misses, so their shares, and those of the lowest frequencies, depend on the mesh.", "Tunnelling between branches is in the conductivity, and is left out of the shares of the heat and of the medians. Tunnelling isn't calculated again for any figure in grains, with one isotope or without four-phonon scattering.", "The grains' walls are taken to scatter every phonon.", "The heat capacity and the diffusivity too are the vibrations' alone.", "The supercells' electrons are smeared by 0.2 eV, which weakens any anomaly that comes from the Fermi surface.", "Wavevectors q are in the reciprocal axes of the conventional cell."], "caution": "The crystal's structure or ground state is in some doubt; see the notes after the results.", "values": {"conductivity_W_per_m_K": 7.3, "isotopically_pure_conductivity_W_per_m_K": 7.3, "conductivity_in_100_nm_grains_W_per_m_K": 5.9, "lattice_thermal_diffusivity_mm2_per_s": 1.9, "isochoric_heat_capacity_MJ_per_m3_K": 3.77, "heat_carriers": {"median_free_path_nm": 12, "median_speed_km_per_s": 4.0, "median_lifetime_ps": 3.0, "percent_of_heat_capacity_that_carries_half_the_heat": 1.7}, "frequency_below_which_heat_is_carried_cm-1": {"50%": 127, "90%": 247}, "percent_of_heat_by_frequency_cm-1": {"0 to 50": 10, "50 to 100": 27, "100 to 150": 24, "150 to 200": 20, "200 to 250": 10, "250 to 300": 6, "over 300": 4}, "percent_of_heat_by_branch": {"1": 19, "2": 27, "3": 30, "4": 4, "5": 1, "6": 1, "7 to 24": 17}, "modes_that_carry_the_most_heat": [{"branch": 3, "at": "q = (1/11, 0, 0)", "equivalent_wavevectors": 6, "frequency_cm-1": 53, "speed_km_per_s": 7.5, "lifetime_ps": 17, "percent_of_heat": 5.8}, {"branch": 3, "at": "q = (1/11, 1/11, 0)", "equivalent_wavevectors": 12, "frequency_cm-1": 76, "speed_km_per_s": 7.5, "lifetime_ps": 7.9, "percent_of_heat": 4.5}, {"branch": 3, "at": "q = (2/11, 1/11, 1/11)", "equivalent_wavevectors": 24, "frequency_cm-1": 127, "speed_km_per_s": 6.8, "lifetime_ps": 3.9, "percent_of_heat": 2.8}, {"branch": 2, "at": "q = (1/11, 1/11, 0)", "equivalent_wavevectors": 12, "frequency_cm-1": 43, "speed_km_per_s": 4.4, "lifetime_ps": 14, "percent_of_heat": 2.7}, {"branch": 2, "at": "q = (1/11, 0, 0)", "equivalent_wavevectors": 6, "frequency_cm-1": 31, "speed_km_per_s": 4.4, "lifetime_ps": 22, "percent_of_heat": 2.5}, {"branch": 1, "at": "q = (1/11, 0, 0)", "equivalent_wavevectors": 6, "frequency_cm-1": 30, "speed_km_per_s": 4.4, "lifetime_ps": 22, "percent_of_heat": 2.4}, {"branch": 1, "at": "q = (1/11, 1/11, 0)", "equivalent_wavevectors": 12, "frequency_cm-1": 41, "speed_km_per_s": 4.2, "lifetime_ps": 14, "percent_of_heat": 2.4}, {"branch": 3, "at": "q = (1/11, 1/11, 1/11)", "equivalent_wavevectors": 8, "frequency_cm-1": 92, "speed_km_per_s": 7.4, "lifetime_ps": 7.1, "percent_of_heat": 2.3}], "heat_capacity_weighted_anharmonic_linewidth_percent_of_frequency": 1.6, "cubic_forces_at_classical_thermal_displacements_percent_of_harmonic": 19, "four_phonon_percent_of_heat_carrying_phonons_scattering": 7, "tunnelling_percent_of_conductivity": 4}, "structure": {"cell": {"a": 4.383}, "sites": [["Co", "4a", 0.1043, 0.1043, 0.1043], ["Si", "4a", 0.4065, 0.4065, 0.4065]], "relaxed_in": "r²SCAN", "starting_structure": "a measured one from the Crystallography Open Database"}, "ground_state": {"method": "r²SCAN", "program": "dft", "energy_above_hull_meV_per_atom": 0, "magnetic_order": "none"}, "notes_on_the_results": {"notes": ["The conductivity would be 8% higher without four-phonon scattering, and unchanged in the relaxation-time approximation.", "Our own correction for the longest sound waves, which phono3py's mesh samples poorly, gives 9% of the conductivity.", "A separate calculation of its harmonic spectrum, by frozen waves, found no imaginary mode at its own wavevectors.", "The remaining notes are on the crystal's structure and ground state.", "Learned potentials relaxed some other structures of this formula and put them higher, and DFT didn't calculate them, so one may still be lower."]}, "run_times": {"this_property": ["Drawing of randomly displaced supercells: 1 s on 4 vCPUs (Intel Xeon).", "r²SCAN single point, 112 runs: from 11 s (24 atoms, 72 k-points) to 2.1 min (40 atoms, 32 k-points) on 16 vCPUs, summing to 83 min.", "phono3py and FourPhonon, phonon Boltzmann transport with three-phonon scattering and randomly sampled four-phonon processes, after a fit of force constants to given forces (8 atoms, 1,331 three-phonon q-points): 2.0 min on 16 vCPUs (AMD EPYC).", "Together these used 23 vCPU-hours."]}}